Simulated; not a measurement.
{"formula": "Li2CaPuCl8", "space_group": "P-1", "property": "electric field gradients and quadrupole couplings", "method": {"name": "r²SCAN+U (U = 1 eV on Pu)", "program": "dft", "known_error": "In our tests on 74 crystals, none a known magnet or with a U, 83 quadrupole couplings lay typically 10% from the measured ones, but small ones can be far off, and in four salts with nearly degenerate d orbitals Fe's Mössbauer splittings were mostly 1.6 to 3 times too large."}, "notes": ["The gradients are for atoms at rest. Vzz is the tensor's principal value of largest size. A coupling is the size of eQVzz/h, for the isotope's tabulated quadrupole moment Q (Stone, IAEA, INDC(NDS)-0833, 2021). A site's number counts its element's sites in the structure's order.", "Spin–orbit coupling is left out, which can move the gradients at and beside Pu. In our tests it moved some heavy elements' by next to nothing, and Bi's in Bi₂Se₃ by over half.", "The gradients are those of the magnetic state, whose order, uneven filling of the orbitals or slight distortion can give a site a gradient or an asymmetry that the structure's symmetry forbids. Where it makes a site's atoms differ, the largest is given. An NQR line leaves out the hyperfine field of that order, which would split it.", "The remaining notes are on the crystal's structure and ground state.", "r²SCAN+U can choose the wrong magnetic order, or give one to a crystal that really has none."], "caution": "Some of these results are doubtful; see the notes after them.", "values": {"sites": {"Li": {"Vzz_1e21_V_per_m2": 0.075, "asymmetry": 0.28, "isotope": "7Li", "quadrupole_coupling_size_MHz": 0.073, "highest_NQR_line_MHz": 0.037}, "Ca": {"Vzz_1e21_V_per_m2": -2.69, "asymmetry": 0.86, "isotope": "43Ca", "quadrupole_coupling_size_MHz": 2.66, "highest_NQR_line_MHz": 0.524}, "Pu": {"Vzz_1e21_V_per_m2": null}, "Cl1": {"Vzz_1e21_V_per_m2": 5.59, "asymmetry": 0.99, "isotope": "35Cl", "quadrupole_coupling_size_MHz": 11.0, "highest_NQR_line_MHz": 6.36}, "Cl2": {"Vzz_1e21_V_per_m2": -5.5, "asymmetry": 0.93, "Vzz_axis": "at 68° to its shortest bond (to Li)", "isotope": "35Cl", "quadrupole_coupling_size_MHz": 10.9, "highest_NQR_line_MHz": 6.17}, "Cl3": {"Vzz_1e21_V_per_m2": 6.23, "asymmetry": 0.59, "Vzz_axis": "towards a neighbouring Pu", "isotope": "35Cl", "quadrupole_coupling_size_MHz": 12.3, "highest_NQR_line_MHz": 6.5}, "Cl4": {"Vzz_1e21_V_per_m2": 2.97, "asymmetry": 0.78, "Vzz_axis": "at 51° to its shortest bond (to Li)", "isotope": "35Cl", "quadrupole_coupling_size_MHz": 5.87, "highest_NQR_line_MHz": 3.22}}}, "structure": {"cell": {"a": 6.449, "b": 6.575, "c": 8.277, "alpha": 73.87, "beta": 88.92, "gamma": 78.28}, "sites": [["Li", "2i", 0.4523, 0.3624, 0.173], ["Ca", "1a", 0, 0, 0], ["Pu", "1b", 0, 0, 0.5], ["Cl", "2i", 0.1191, 0.2192, 0.6865], ["Cl", "2i", 0.112, 0.2397, 0.2064], ["Cl", "2i", 0.3688, 0.7492, 0.5586], ["Cl", "2i", 0.383, 0.7375, 0.0545]], "relaxed_in": "r²SCAN+U (U = 1 eV on Pu)", "starting_structure": "a calculated one from the Alexandria database"}, "ground_state": {"method": "r²SCAN+U", "program": "dft", "energy_above_hull_meV_per_atom": 25, "magnetic_order": "ferromagnetic", "kind_of_order_is_decided_in_this_method": false}, "notes_on_the_results": {"notes": ["In 10²¹ V/m², Vzz comes out as −33.0 (asymmetry 0.75) at Pu. That isn't given as a value, since the f shell may be partly filled, and this calculation can't be relied on for which of its orbitals are filled.", "By Löwdin's projections, Cl1's p orbital along the axis of Vzz holds 1.72 electrons, and the two across it 1.82 each on average; Cl2's p orbital along the axis of Vzz holds 1.87 electrons, and the two across it 1.79 each on average; Cl3's p orbital along the axis of Vzz holds 1.72 electrons, and the two across it 1.84 each on average. These counts move charge from anions to cations, so they compare only between sites with like neighbours, and to about 0.03 electron. In our tests an imbalance of under 0.2 electron followed the gradient poorly.", "Where the asymmetry is near 1, Vzz's sign and axis say little.", "The remaining notes are on the crystal's structure and ground state.", "The ground state's moments on plutonium are the spins alone, without the orbital moments that spin–orbit coupling brings. The real moments on plutonium, and their order, may be quite different, or they may vanish.", "The magnetic order is undecided, since the lowest states are too close to rank with confidence.", "The electrons with a U may settle in several states, and this is the lowest that a search found in this cell."]}, "run_times": {"this_property": ["r²SCAN+U single point with electric field gradients (12 atoms, 144 k-points, spin-polarised): 96 s on 16 vCPUs (Intel Xeon).", "r²SCAN+U single point (12 atoms, 144 k-points, spin-polarised): 56 s on 16 vCPUs (Intel Xeon).", "Together these used 41 vCPU-minutes."]}}